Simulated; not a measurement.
{"what": "Decomposition of Al(CH3CH(CH2)CH3)2(EtCp) in the gas", "formula": "AlC15H27", "abbreviations": {"CH3CH(CH2)CH3": "isobutyl, bound by its CH2", "EtCp": "ethylcyclopentadienyl, C7H9"}, "about": "The first step by which one uncharged molecule falls into two, in the gas, which competes with atomic layer deposition. Routes of several steps, chains of radicals, reactions between molecules and those on surfaces weren't searched, and any of them can be far faster. The molecule is a precursor, a co-reactant or a possible by-product of a cycle that deposits a conductor, and may never have been made. Formulas show which atoms are joined, and no multiple bonds.", "method": {"program": "The DFT code, in Gaussian basis sets, with all electrons and scalar relativity (X2C), but for the values that are marked as in plane waves.", "search": "The learned potential OrbMol-v2 searched each species' shapes, conformers and spins. It also ranked the breaking of every bond outside a ring, and the usual eliminations, in which an atom or group moves through a ring of up to six to another that then leaves. It sought the saddles of up to six with low products. DFT followed the loss of each ligand from a metal, and what the potential found likeliest of the rest. Retro-ene steps, those that break two bonds of a ring, and most within one alkyl group weren't searched.", "structures": "The lowest few forms of each low spin, and the saddles, were relaxed in PBE0-D3(BJ), which also gave the harmonic vibrations. That used x2c-TZVPPall on C and H, and the energies' basis on other atoms.", "energies": "Single points on those structures, each with a search for lower electronic states, in x2c-TZVPPall (quadruple zeta from K on) with added diffuse functions, and with no counterpoise correction. Open shells are unrestricted, and so is a singlet where that lowers it. Each species has the spin that is lowest in ωB97M-V, which is the main method, and a saddle has the molecule's. ωB97M(2) is a double hybrid, which can fail badly for a partly filled d shell.", "CCSD(T)": "On restricted Hartree–Fock orbitals, in x2c-TZVPPall, plus MP2's change on going to x2c-QZVPPall with added diffuse functions. Hf to Hg instead have cc-pwCVTZ-PP and cc-pwCVQZ-PP, with core potentials. The valence is correlated, with any shells just under it. It isn't extrapolated to a complete basis.", "plane_waves": "Four functionals that are used on metals' surfaces are shown for comparison, and enter no rate. They are PAW single points on the same structures and spins, with 10 Å or more between periodic images, and cutoffs centred on 510 or 570 eV. RPBE has no dispersion, and optB88-vdW is close kin to rev-vdW-DF2, so their agreement shows little.", "thermal_terms": "An ideal gas of rigid rotors with unscaled harmonic vibrations, in one conformer. The entropy of modes under about 100 cm⁻¹ is damped by Grimme's formula. All the methods share these terms, and the spin–orbit shift.", "charges_and_bond_orders": "Intrinsic charges come from the DFT code's own form of intrinsic atomic orbitals, and bond orders are Wiberg–Mayer indices in similar orbitals.", "rates": "A channel with a saddle has transition-state theory's rate, with no tunnelling. One without is a rough ceiling, as no path was calculated: the equilibrium constant, times the rate at which its products would rejoin at every collision of hard spheres 5 Å across. That ceiling and kT/h cap every channel. A barrier to rejoining, a change of spin or the need to line up can make the real rate lower by powers of ten. Each is then slowed to 100 Pa of N2 by Lindemann and Hinshelwood's formula, with strong collisions and harmonic states. They're forward rates alone, and an error of 10 kJ/mol changes one 8-fold at 300 °C. The shared entropies' error can be tenfold too, and isn't in the spread."}, "check_against_measurements": "A check on 9 measured activation energies (of β-hydride elimination from alkyls of B, Al and Ga, and of the decay of SiH4, Si2H6 and GeH4) missed its marks, as only 5 gave a saddle in PBE0. With ωB97M-V added for such saddles, 9 of the same cases give one, and ωB97M-V is off by a mean of 10 kJ/mol (6.3%), and most on Si2H6, whose saddle lies under its products. Its changes between like molecules are 83% off, and too few are clear for a verdict. On 36 measured main-group bond enthalpies (nearly all to H, halogens or alkyls, and none of them to Ga or In), ωB97M-V is off by a mean of 10 kJ/mol (3.1%), and passes the marks that were set beforehand. Against 5 measured rates of silanes' and aluminium alkyls' eliminations at high pressure, the rates were off by a mean factor of 18.1 in ωB97M-V, 19.8 in PBE0-D3(BJ) and 86.0 in r²SCAN-D4. As free-energy barriers, in ωB97M-V, 8 differences between them of over 0.2 eV (0.68 on average) were 29% off, and 100% had the right sign. So ωB97M-V missed our pass mark (tenfold, with differences under 50% off and 85% right in sign). No transition metal's rate was checked, nor the slowing at low pressure.", "searched": {"starts_of_the_molecule": 52, "channels_ranked_by_the_learned_potential": 39, "saddles_sought": 6, "saddles_that_it_found": 5}, "channels": [{"reaction": "Al(CH3CH(CH2)CH3)2(EtCp) → AlH(CH3CH(CH2)CH3)(EtCp) + CH3C(CH2)CH3", "how": "H moves from C to Al through a ring of 4 atoms, and the bond between that Al and C breaks", "products_less_the_molecule": {"enthalpy_at_298_K_kJ_per_mol": {"ωB97M-V": 103.6, "PBE0-D3(BJ)": 109.1, "r²SCAN-D4": 101.0, "ωB97M(2)": 102.6, "CCSD(T)": 100.3}, "agreement": "They agree on its sign, and span 9 kJ/mol, or 9% of ωB97M-V's.", "the_same_in_plane_waves": {"rev-vdW-DF2": 89.9, "r²SCAN+rVV10": 102.5, "optB88-vdW": 92.5, "RPBE": 46.9}, "PBE0-D3(BJ)_entropy_at_298_K_and_1_bar_J_per_mol_K": 186}, "saddle": {"notes": "It's the lowest of 40 tries with the learned potential, refined in PBE0-D3(BJ). Only the potential's own saddle, which lies close by, was followed downhill to both sides.", "over_the_molecule": {"enthalpy_at_298_K_kJ_per_mol": {"ωB97M-V": 141.9, "PBE0-D3(BJ)": 132.0, "r²SCAN-D4": 118.1, "ωB97M(2)": 142.3, "CCSD(T)": 141.0}, "agreement": "They agree on its sign, and span 24 kJ/mol, or 17% of ωB97M-V's.", "the_same_in_plane_waves": {"rev-vdW-DF2": 110.0, "r²SCAN+rVV10": 119.0, "optB88-vdW": 108.5, "RPBE": 113.5}, "PBE0-D3(BJ)_entropy_at_298_K_and_1_bar_J_per_mol_K": -7}, "in_PBE0-D3(BJ)": {"imaginary_wavenumber_cm⁻¹": 585, "breaking": [{"bond": "C–H", "length_Å": 1.756, "PBE0_order": 0.24}, {"bond": "Al–C", "length_Å": 2.129, "PBE0_order": 0.44}], "forming": [{"bond": "Al–H", "length_Å": 1.67, "PBE0_order": 0.54}], "atoms_Å": "Al 0.000 0.000 0.000; C 0.602 -0.578 1.959; H 1.221 0.234 2.322; H 1.068 -1.554 1.890; C -0.785 -0.506 2.152; H -1.547 -0.111 0.619; C -1.574 -1.772 2.286; H -2.630 -1.619 2.065; H -1.480 -2.117 3.321; H -1.184 -2.557 1.639; C -1.360 0.706 2.822; H -2.421 0.823 2.608; H -1.232 0.584 3.903; H -0.835 1.614 2.525; C 0.455 1.896 -0.306; H -0.467 2.468 -0.152; H 0.692 2.003 -1.370; C 1.584 2.512 0.519; H 1.357 2.381 1.586; C 1.695 4.011 0.266; H 0.756 4.520 0.492; H 1.930 4.201 -0.785; H 2.483 4.466 0.873; C 2.915 1.830 0.243; H 3.718 2.262 0.844; H 3.185 1.940 -0.811; H 2.870 0.758 0.452; C -1.330 0.898 -4.400; H -1.475 1.601 -5.222; H -1.808 -0.044 -4.679; H -1.856 1.291 -3.527; C 0.145 0.701 -4.106; H 0.655 0.350 -5.010; H 0.601 1.671 -3.876; C 0.431 -0.251 -2.988; C -0.489 -0.946 -2.223; H -1.561 -0.961 -2.357; C 0.219 -1.658 -1.180; H -0.171 -2.525 -0.661; C 1.619 -1.399 -1.406; H 2.430 -1.801 -0.816; C 1.727 -0.540 -2.479; H 2.646 -0.102 -2.844"}}, "forward_rate_at_300_°C": {"log10_per_s_in_100_Pa_of_N2": {"ωB97M-V": 0.0, "PBE0-D3(BJ)": 0.9, "r²SCAN-D4": 2.1, "ωB97M(2)": -0.1, "CCSD(T)": 0.0}, "in_ωB97M-V": {"at_high_pressure": {"log10_per_s": 0.0, "Arrhenius_energy_kJ_per_mol": 149, "log10_of_the_prefactor_per_s": 13.6}, "log10_of_the_share_of_10_Pa_of_this_reactant_that_this_step_alone_would_split_at_equilibrium": 0.0}}}, {"reaction": "Al(CH3CH(CH2)CH3)2(EtCp) → Al(CH3CH(CH2)CH3)(EtCp)(CH3) + CH3CHCH2", "how": "C moves from C to Al, in a form in which a ligand has partly or wholly let go of the metal", "products_less_the_molecule": {"enthalpy_at_298_K_kJ_per_mol": {"ωB97M-V": 82.0, "PBE0-D3(BJ)": 91.1, "r²SCAN-D4": 80.5, "ωB97M(2)": 83.7, "CCSD(T)": 79.8}, "agreement": "They agree on its sign, and span 11 kJ/mol, or 14% of ωB97M-V's.", "the_same_in_plane_waves": {"rev-vdW-DF2": 76.4, "r²SCAN+rVV10": 83.2, "optB88-vdW": 75.4, "RPBE": 35.1}, "PBE0-D3(BJ)_entropy_at_298_K_and_1_bar_J_per_mol_K": 194}, "saddle": {"notes": "It's the lowest of 40 tries with the learned potential, refined in PBE0-D3(BJ). Only the potential's own saddle, which lies close by, was followed downhill to both sides. At the saddle these bonds of the molecule are already open: Al–C (3.14 Å). So it may join an isomer of the molecule to a complex of the products. The opening's own barrier wasn't calculated, which makes the rate a ceiling for this route, and another molecule's saddle may be of another kind.", "over_the_molecule": {"enthalpy_at_298_K_kJ_per_mol": {"ωB97M-V": 184.9, "PBE0-D3(BJ)": 176.5, "r²SCAN-D4": 158.7, "ωB97M(2)": 187.3, "CCSD(T)": 183.7}, "agreement": "They agree on its sign, and span 29 kJ/mol, or 16% of ωB97M-V's.", "the_same_in_plane_waves": {"rev-vdW-DF2": 154.1, "r²SCAN+rVV10": 159.8, "optB88-vdW": 151.0, "RPBE": 153.3}, "PBE0-D3(BJ)_entropy_at_298_K_and_1_bar_J_per_mol_K": -8}, "in_PBE0-D3(BJ)": {"imaginary_wavenumber_cm⁻¹": 446, "breaking": [{"bond": "C–C", "length_Å": 2.153, "PBE0_order": 0.42}, {"bond": "Al–C", "length_Å": 2.033, "PBE0_order": 0.48}], "forming": [{"bond": "Al–C", "length_Å": 2.161, "PBE0_order": 0.39}], "atoms_Å": "Al 0.000 0.000 0.000; C 1.062 -0.429 1.680; H 1.720 0.408 1.885; H 1.548 -1.398 1.625; C -0.228 -0.396 2.287; H -0.496 0.532 2.778; C -1.921 -0.152 0.978; H -2.412 0.361 1.800; H -2.310 -1.164 0.888; H -2.209 0.404 0.074; C -0.779 -1.629 2.926; H -1.834 -1.550 3.180; H -0.631 -2.502 2.288; H -0.213 -1.799 3.847; C 0.145 1.886 -0.549; H -0.780 2.389 -0.242; H 0.152 1.928 -1.644; C 1.346 2.666 -0.011; H 1.366 2.573 1.084; C 1.235 4.151 -0.333; H 0.316 4.576 0.076; H 1.216 4.303 -1.416; H 2.079 4.717 0.070; C 2.656 2.108 -0.547; H 3.516 2.641 -0.136; H 2.690 2.205 -1.635; H 2.769 1.047 -0.313; C 2.231 -0.645 -5.053; H 3.024 -0.182 -5.644; H 2.438 -1.714 -4.978; H 1.293 -0.531 -5.600; C 2.134 -0.016 -3.668; H 3.087 -0.128 -3.144; H 1.971 1.062 -3.776; C 1.045 -0.611 -2.836; C -0.349 -0.483 -3.087; H -0.785 0.090 -3.895; C -1.055 -1.141 -2.102; H -2.130 -1.223 -2.026; C -0.111 -1.684 -1.159; H -0.313 -2.528 -0.509; C 1.201 -1.363 -1.687; H 2.141 -1.665 -1.246"}}, "ceiling_on_the_forward_rate_at_300_°C": {"log10_per_s_in_100_Pa_of_N2": {"ωB97M-V": -4.0, "PBE0-D3(BJ)": -3.2, "r²SCAN-D4": -1.6, "ωB97M(2)": -4.2, "CCSD(T)": -3.9}, "in_ωB97M-V": {"at_high_pressure": {"log10_per_s": -4.0, "Arrhenius_energy_kJ_per_mol": 193, "log10_of_the_prefactor_per_s": 13.6}, "log10_of_the_share_of_10_Pa_of_this_reactant_that_this_step_alone_would_split_at_equilibrium": 0.0}}}, {"reaction": "Al(CH3CH(CH2)CH3)2(EtCp) → Al(CH3CH(CH2)CH3)(EtCp) + CH3CH(CH2)CH3", "how": "a ligand leaves the metal", "products_less_the_molecule": {"enthalpy_at_298_K_kJ_per_mol": {"ωB97M-V": 322.0, "PBE0-D3(BJ)": 295.6, "r²SCAN-D4": 281.6, "ωB97M(2)": 316.9, "CCSD(T)": 310.6}, "agreement": "They agree on its sign, and span 40 kJ/mol, or 13% of ωB97M-V's.", "the_same_in_plane_waves": {"rev-vdW-DF2": 288.1, "r²SCAN+rVV10": 281.8, "optB88-vdW": 290.7, "RPBE": 241.5}, "PBE0-D3(BJ)_entropy_at_298_K_and_1_bar_J_per_mol_K": 205}, "ceiling_on_the_forward_rate_at_300_°C": {"log10_per_s_in_100_Pa_of_N2": {"ωB97M-V": -8.5, "PBE0-D3(BJ)": -6.1, "r²SCAN-D4": -4.8, "ωB97M(2)": -8.0, "CCSD(T)": -7.4}, "in_ωB97M-V": {"at_high_pressure": {"log10_per_s": -8.5, "Arrhenius_energy_kJ_per_mol": 326, "log10_of_the_prefactor_per_s": 21.3}, "log10_of_the_share_of_10_Pa_of_this_reactant_that_this_step_alone_would_split_at_equilibrium": -7.1}}}, {"reaction": "Al(CH3CH(CH2)CH3)2(EtCp) → Al(cyclo[C(CH2)CHCHCHCH])(CH3CH(CH2)CH3)2 + CH3", "how": "a covalent bond breaks", "products_less_the_molecule": {"enthalpy_at_298_K_kJ_per_mol": {"ωB97M-V": 323.8, "PBE0-D3(BJ)": 308.0, "r²SCAN-D4": 278.6, "ωB97M(2)": 326.9}, "agreement": "They agree on its sign, and span 48 kJ/mol, or 15% of ωB97M-V's.", "the_same_in_plane_waves": {"rev-vdW-DF2": 294.3, "r²SCAN+rVV10": 281.0, "optB88-vdW": 285.8, "RPBE": 254.6}, "PBE0-D3(BJ)_entropy_at_298_K_and_1_bar_J_per_mol_K": 170}, "ceiling_on_the_forward_rate_at_300_°C": {"log10_per_s_in_100_Pa_of_N2": {"ωB97M-V": -10.3, "PBE0-D3(BJ)": -8.9, "r²SCAN-D4": -6.2, "ωB97M(2)": -10.6}, "in_ωB97M-V": {"at_high_pressure": {"log10_per_s": -10.3, "Arrhenius_energy_kJ_per_mol": 328, "log10_of_the_prefactor_per_s": 19.5}, "log10_of_the_share_of_10_Pa_of_this_reactant_that_this_step_alone_would_split_at_equilibrium": -8.1}}}, {"reaction": "Al(CH3CH(CH2)CH3)2(EtCp) → Al(CH3CH(CH2)CH3)2 + EtCp", "how": "a ligand leaves the metal", "products_less_the_molecule": {"enthalpy_at_298_K_kJ_per_mol": {"ωB97M-V": 349.5, "PBE0-D3(BJ)": 324.4, "r²SCAN-D4": 314.3, "ωB97M(2)": 344.0, "CCSD(T)": 335.5}, "agreement": "They agree on its sign, and span 35 kJ/mol, or 10% of ωB97M-V's.", "the_same_in_plane_waves": {"rev-vdW-DF2": 308.5, "r²SCAN+rVV10": 317.4, "optB88-vdW": 307.3, "RPBE": 249.6}, "PBE0-D3(BJ)_entropy_at_298_K_and_1_bar_J_per_mol_K": 209}, "ceiling_on_the_forward_rate_at_300_°C": {"log10_per_s_in_100_Pa_of_N2": {"ωB97M-V": -10.9, "PBE0-D3(BJ)": -8.7, "r²SCAN-D4": -7.7, "ωB97M(2)": -10.4, "CCSD(T)": -9.7}, "in_ωB97M-V": {"at_high_pressure": {"log10_per_s": -10.9, "Arrhenius_energy_kJ_per_mol": 351, "log10_of_the_prefactor_per_s": 21.0}, "log10_of_the_share_of_10_Pa_of_this_reactant_that_this_step_alone_would_split_at_equilibrium": -8.3}}}, {"reaction": "Al(CH3CH(CH2)CH3)2(EtCp) → Al(EtCp) + CH3CH(CH3)CH2CH2CH(CH3)CH3", "how": "an elimination", "products_less_the_molecule": {"enthalpy_at_298_K_kJ_per_mol": {"ωB97M-V": 34.3, "PBE0-D3(BJ)": 37.1, "r²SCAN-D4": 49.7, "ωB97M(2)": 24.9, "CCSD(T)": 29.5}, "agreement": "They agree on its sign, and span 25 kJ/mol, or 72% of ωB97M-V's.", "the_same_in_plane_waves": {"rev-vdW-DF2": 21.3, "r²SCAN+rVV10": 49.3, "optB88-vdW": 30.9, "RPBE": -15.5}, "PBE0-D3(BJ)_entropy_at_298_K_and_1_bar_J_per_mol_K": 173}, "saddle": "In 24 tries the learned potential found no saddle that joins these, which doesn't show that there is none. It has no rate."}], "these_channels_together": {"conditions": "10 Pa of the vapour in 100 Pa of N2. In ωB97M-V at 300 °C the fastest is Al(CH3CH(CH2)CH3)2(EtCp) → AlH(CH3CH(CH2)CH3)(EtCp) + CH3C(CH2)CH3, which has the rate of its saddle. It's for single molecules, with no oligomer counted.", "fastest_of_them_at_300_°C": "the same in every method", "log10_of_the_forward_rate_per_s": {"100 °C": {"ωB97M-V": -7.3, "PBE0-D3(BJ)": -5.9, "r²SCAN-D4": -3.9, "ωB97M(2)": -7.3, "CCSD(T)": -7.1}, "200 °C": {"ωB97M-V": -2.9, "PBE0-D3(BJ)": -1.8, "r²SCAN-D4": -0.3, "ωB97M(2)": -3.0, "CCSD(T)": -2.8}, "300 °C": {"ωB97M-V": 0.0, "PBE0-D3(BJ)": 0.9, "r²SCAN-D4": 2.1, "ωB97M(2)": -0.1, "CCSD(T)": 0.0}, "400 °C": {"ωB97M-V": 2.0, "PBE0-D3(BJ)": 2.7, "r²SCAN-D4": 3.8, "ωB97M(2)": 1.9, "CCSD(T)": 2.1}}, "spread_across_methods_in_powers_of_ten": {"100 °C": 3.4, "200 °C": 2.7, "300 °C": 2.2, "400 °C": 1.9}, "°C_at_which_the_forward_rate_reaches_0.01_per_s": {"ωB97M-V": 230, "PBE0-D3(BJ)": 195, "r²SCAN-D4": 145, "ωB97M(2)": 230, "CCSD(T)": 225}, "°C_at_which_Al(CH3CH(CH2)CH3)2(EtCp) → AlH(CH3CH(CH2)CH3)(EtCp) + CH3C(CH2)CH3_alone_would_split_1%_of_10_Pa_of_its_reactant_at_equilibrium": {"ωB97M-V": 30, "PBE0-D3(BJ)": 50, "r²SCAN-D4": "under 25", "ωB97M(2)": 30, "CCSD(T)": "under 25"}}, "species": [{"species": "Al(CH3CH(CH2)CH3)2(EtCp)", "spin_in_ωB97M-V": "singlet", "in_PBE0-D3(BJ)": {"ligands": [{"ligand": "CH3CH(CH2)CH3", "count": 2, "distances_Å": {"Al–C": [1.983]}, "summed_bond_order": 0.77, "intrinsic_charge_e": -0.38}, {"ligand": "EtCp", "count": 1, "distances_Å": {"Al–C": [2.259, 2.268, 2.278, 2.319, 2.327]}, "summed_bond_order": 1.05, "intrinsic_charge_e": -0.34}], "centre's_charge_e": {"intrinsic": 1.09, "Bader": 2.31}, "dipole_moment_D": 1.15, "highest_filled_level_eV": -5.85, "orbital_gap_eV": 5.57, "zero_point_energy_kJ_per_mol": 1005.0, "entropy_at_298_K_J_per_mol_K": 605, "atoms_Å": "Al 0.000 0.000 0.000; C -0.452 -0.436 1.881; H 0.410 -0.183 2.513; H -0.608 -1.514 2.015; C -1.686 0.313 2.390; H -1.511 1.390 2.271; C -2.915 -0.043 1.564; H -3.806 0.481 1.917; H -3.115 -1.117 1.618; H -2.782 0.213 0.508; C -1.945 0.051 3.868; H -2.810 0.610 4.234; H -2.136 -1.013 4.038; H -1.080 0.331 4.473; C -0.038 1.971 -0.233; H -1.073 2.316 -0.105; H 0.251 2.267 -1.248; C 0.854 2.701 0.775; H 0.537 2.416 1.786; C 0.719 4.214 0.661; H -0.318 4.526 0.803; H 1.034 4.551 -0.331; H 1.333 4.734 1.402; C 2.310 2.285 0.620; H 2.957 2.805 1.330; H 2.669 2.512 -0.388; H 2.445 1.210 0.781; C -2.310 0.612 -2.877; H -2.787 1.197 -3.665; H -2.922 -0.275 -2.710; H -2.325 1.208 -1.962; C -0.886 0.244 -3.264; H -0.903 -0.307 -4.211; H -0.308 1.152 -3.455; C -0.161 -0.580 -2.248; C -0.714 -1.602 -1.423; H -1.743 -1.929 -1.424; C 0.324 -2.160 -0.645; H 0.209 -2.929 0.102; C 1.502 -1.435 -0.912; H 2.467 -1.596 -0.457; C 1.202 -0.483 -1.923; H 1.888 0.246 -2.327"}}, {"species": "Al(CH3CH(CH2)CH3)(EtCp)", "spin_in_ωB97M-V": "doublet", "in_PBE0-D3(BJ)": {"ligands": [{"ligand": "CH3CH(CH2)CH3", "count": 1, "distances_Å": {"Al–C": [2.021]}, "summed_bond_order": 0.82, "intrinsic_charge_e": -0.34}, {"ligand": "EtCp", "count": 1, "distances_Å": {"Al–C": [2.258, 2.275, 2.308, 2.333, 2.394]}, "summed_bond_order": 1.13, "intrinsic_charge_e": -0.32}], "centre's_charge_e": {"intrinsic": 0.66, "Bader": 1.51}, "atoms_Å": "Al 0.000 0.000 0.000; C -1.622 1.096 0.500; H -1.741 1.002 1.587; H -2.491 0.599 0.053; C -1.599 2.564 0.086; H -0.712 3.037 0.524; C -2.819 3.313 0.613; H -2.883 3.245 1.701; H -3.737 2.886 0.199; H -2.789 4.372 0.340; C -1.499 2.708 -1.426; H -1.483 3.757 -1.730; H -2.355 2.231 -1.913; H -0.595 2.232 -1.817; C 0.465 0.642 3.818; H 0.134 1.224 4.678; H -0.391 0.074 3.449; H 1.212 -0.072 4.171; C 1.031 1.550 2.740; H 0.289 2.306 2.466; H 1.882 2.106 3.149; C 1.485 0.838 1.505; C 1.776 -0.545 1.370; H 1.680 -1.285 2.150; C 2.261 -0.782 0.062; H 2.513 -1.746 -0.351; C 2.201 0.429 -0.644; H 2.458 0.577 -1.681; C 1.729 1.432 0.245; H 1.591 2.476 0.006"}}, {"species": "CH3CH(CH2)CH3", "spin_in_ωB97M-V": "doublet", "in_PBE0-D3(BJ)": {"bond_lengths_Å": {"C–H": [1.08, 1.09, 1.1], "C–C": [1.48, 1.52]}, "atoms_Å": "C 0.000 0.000 0.000; H -0.539 0.512 0.787; H -0.554 -0.681 -0.634; C 1.479 0.079 -0.081; H 1.898 -0.704 0.575; C 1.981 -0.205 -1.493; H 1.623 0.559 -2.188; H 3.072 -0.210 -1.528; H 1.628 -1.175 -1.850; C 1.999 1.418 0.432; H 3.091 1.441 0.431; H 1.659 1.609 1.452; H 1.643 2.235 -0.199"}}, {"species": "Al(CH3CH(CH2)CH3)2", "spin_in_ωB97M-V": "doublet", "in_PBE0-D3(BJ)": {"ligands": [{"ligand": "CH3CH(CH2)CH3", "count": 2, "distances_Å": {"Al–C": [1.988]}, "summed_bond_order": 0.84, "intrinsic_charge_e": -0.34}], "centre's_charge_e": {"intrinsic": 0.68, "Bader": 1.46}, "atoms_Å": "Al 0.000 0.000 0.000; C -0.216 -0.195 1.967; H 0.690 0.212 2.437; H -0.263 -1.248 2.267; C -1.455 0.546 2.479; H -1.374 1.601 2.189; C -2.719 -0.012 1.840; H -3.615 0.503 2.195; H -2.830 -1.075 2.070; H -2.702 0.086 0.748; C -1.557 0.494 3.998; H -2.428 1.045 4.362; H -1.647 -0.541 4.340; H -0.667 0.921 4.466; C -0.145 1.866 -0.670; H -1.200 2.164 -0.601; H 0.117 1.933 -1.732; C 0.729 2.830 0.139; H 0.437 2.761 1.195; C 0.534 4.276 -0.298; H -0.511 4.577 -0.202; H 0.820 4.399 -1.346; H 1.141 4.961 0.299; C 2.197 2.436 0.042; H 2.838 3.111 0.613; H 2.532 2.455 -0.999; H 2.374 1.423 0.424"}}, {"species": "EtCp", "spin_in_ωB97M-V": "doublet", "in_PBE0-D3(BJ)": {"bond_lengths_Å": {"C–H": [1.08, 1.09, 1.1], "C–C": [1.35, 1.39, 1.4, 1.46, 1.48, 1.52]}, "atoms_Å": "C 0.000 0.000 0.000; H -0.843 0.594 -0.357; H 0.036 -0.917 -0.590; H 0.913 0.562 -0.199; C -0.134 -0.306 1.480; H -0.119 0.625 2.061; H 0.746 -0.861 1.832; C -1.345 -1.070 1.862; C -1.663 -1.466 3.232; H -1.051 -1.243 4.094; C -2.834 -2.144 3.212; H -3.352 -2.575 4.056; C -3.292 -2.197 1.829; H -4.203 -2.675 1.494; C -2.373 -1.539 1.029; H -2.433 -1.409 -0.040"}}, {"species": "Al(cyclo[C(CH2)CHCHCHCH])(CH3CH(CH2)CH3)2", "spin_in_ωB97M-V": "doublet", "in_PBE0-D3(BJ)": {"ligands": [{"ligand": "CH3CH(CH2)CH3", "count": 2, "distances_Å": {"Al–C": [1.97]}, "summed_bond_order": 0.81, "intrinsic_charge_e": -0.35}, {"ligand": "cyclo[C(CH2)CHCHCHCH]", "count": 1, "distances_Å": {"Al–C": [2.166, 2.192, 2.264]}, "summed_bond_order": 0.9, "intrinsic_charge_e": -0.37}], "centre's_charge_e": {"intrinsic": 1.06, "Bader": 2.28}, "atoms_Å": "Al 0.000 0.000 0.000; C 1.103 0.071 1.631; H 1.710 0.986 1.650; H 1.823 -0.756 1.584; C 0.296 -0.028 2.927; H -0.283 -0.960 2.899; C -0.692 1.124 3.046; H -1.397 1.142 2.208; H -1.277 1.060 3.966; H -0.164 2.082 3.051; C 1.198 -0.086 4.153; H 1.892 -0.927 4.091; H 1.793 0.829 4.232; H 0.620 -0.190 5.075; C -1.600 -1.123 -0.187; H -2.064 -1.194 0.807; H -2.339 -0.626 -0.823; C -1.343 -2.542 -0.706; H -0.969 -2.460 -1.733; C -2.624 -3.365 -0.740; H -3.030 -3.482 0.270; H -3.388 -2.877 -1.349; H -2.452 -4.364 -1.149; C -0.277 -3.249 0.119; H -0.576 -3.306 1.171; H 0.683 -2.724 0.078; H -0.105 -4.269 -0.233; C -0.127 2.122 -0.778; H -1.041 2.693 -0.863; H 0.628 2.511 -0.102; C 0.230 1.228 -1.802; C -0.596 0.793 -2.891; H -1.540 1.247 -3.155; C -0.013 -0.310 -3.482; H -0.407 -0.855 -4.328; C 1.159 -0.640 -2.778; H 1.837 -1.445 -3.024; C 1.319 0.260 -1.699; H 2.257 0.453 -1.192"}}, {"species": "CH3", "spin_in_ωB97M-V": "doublet", "in_PBE0-D3(BJ)": {"bond_lengths_Å": {"C–H": [1.08]}, "atoms_Å": "C 0.000 0.000 0.000; H 0.208 0.568 0.894; H -0.318 -1.029 0.076; H 0.110 0.460 -0.970"}}, {"species": "AlH(CH3CH(CH2)CH3)(EtCp)", "spin_in_ωB97M-V": "singlet", "in_PBE0-D3(BJ)": {"ligands": [{"ligand": "CH3CH(CH2)CH3", "count": 1, "distances_Å": {"Al–C": [1.971]}, "summed_bond_order": 0.81, "intrinsic_charge_e": -0.36}, {"ligand": "EtCp", "count": 1, "distances_Å": {"Al–C": [2.235, 2.243, 2.253, 2.318, 2.328]}, "summed_bond_order": 1.06, "intrinsic_charge_e": -0.33}, {"ligand": "H", "count": 1, "distances_Å": {"Al–H": [1.608]}, "summed_bond_order": 0.85, "intrinsic_charge_e": -0.27}], "centre's_charge_e": {"intrinsic": 0.96, "Bader": 2.29}, "atoms_Å": "Al 0.000 0.000 0.000; C 1.765 0.854 -0.207; H 2.439 0.436 0.553; H 2.218 0.606 -1.174; C 1.680 2.371 -0.047; H 1.196 2.589 0.914; C 0.811 2.976 -1.141; H 1.226 2.753 -2.129; H 0.735 4.061 -1.047; H -0.209 2.575 -1.111; C 3.056 3.025 -0.034; H 3.574 2.844 -0.980; H 3.677 2.617 0.767; H 2.988 4.107 0.109; C -3.891 -0.197 -0.344; H -4.821 -0.077 0.212; H -3.402 0.778 -0.388; H -4.148 -0.495 -1.362; C -2.994 -1.221 0.327; H -3.518 -2.180 0.401; H -2.790 -0.906 1.355; C -1.691 -1.443 -0.368; C -1.278 -0.900 -1.610; H -1.883 -0.288 -2.261; C 0.041 -1.359 -1.889; H 0.631 -1.089 -2.751; C 0.470 -2.123 -0.802; H 1.449 -2.561 -0.678; C -0.583 -2.152 0.157; H -0.564 -2.667 1.106; H -0.902 0.804 1.061"}}, {"species": "CH3C(CH2)CH3", "spin_in_ωB97M-V": "singlet", "in_PBE0-D3(BJ)": {"bond_lengths_Å": {"C–H": [1.08, 1.09], "C–C": [1.33, 1.5]}, "atoms_Å": "C 0.000 0.000 0.000; H -0.482 0.463 -0.853; H 0.556 0.648 0.667; C -0.087 -1.308 0.218; C 0.572 -1.965 1.389; H 1.279 -2.731 1.056; H -0.168 -2.475 2.014; H 1.108 -1.246 2.008; C -0.849 -2.218 -0.691; H -1.301 -1.676 -1.521; H -1.642 -2.738 -0.144; H -0.194 -2.993 -1.101"}}, {"species": "Al(CH3CH(CH2)CH3)(EtCp)(CH3)", "spin_in_ωB97M-V": "singlet", "in_PBE0-D3(BJ)": {"ligands": [{"ligand": "CH3CH(CH2)CH3", "count": 1, "distances_Å": {"Al–C": [1.983]}, "summed_bond_order": 0.77, "intrinsic_charge_e": -0.38}, {"ligand": "CH3", "count": 1, "distances_Å": {"Al–C": [1.971]}, "summed_bond_order": 0.8, "intrinsic_charge_e": -0.4}, {"ligand": "EtCp", "count": 1, "distances_Å": {"Al–C": [2.269, 2.274, 2.294, 2.306, 2.314]}, "summed_bond_order": 1.03, "intrinsic_charge_e": -0.35}], "centre's_charge_e": {"intrinsic": 1.12, "Bader": 2.32}, "atoms_Å": "Al 0.000 0.000 0.000; C -0.171 -0.368 -1.941; H 0.083 0.557 -2.478; H 0.580 -1.107 -2.247; C -1.555 -0.832 -2.399; H -1.800 -1.762 -1.869; C -1.592 -1.136 -3.891; H -1.365 -0.235 -4.469; H -0.850 -1.892 -4.156; H -2.574 -1.498 -4.208; C -2.621 0.195 -2.042; H -2.670 0.371 -0.962; H -2.403 1.154 -2.519; H -3.615 -0.122 -2.367; C 0.298 1.920 0.332; H 0.251 2.229 1.378; H -0.431 2.512 -0.231; H 1.283 2.208 -0.052; C -2.766 0.931 2.282; H -2.456 1.542 1.433; H -3.459 0.172 1.915; H -3.317 1.571 2.972; C -1.563 0.302 2.969; H -1.903 -0.260 3.846; H -0.906 1.086 3.352; C -0.762 -0.611 2.098; C -1.263 -1.517 1.119; H -2.303 -1.671 0.872; C -0.174 -2.218 0.557; H -0.234 -2.939 -0.243; C 1.009 -1.702 1.121; H 2.016 -2.009 0.881; C 0.638 -0.733 2.091; H 1.319 -0.136 2.680"}}, {"species": "CH3CHCH2", "spin_in_ωB97M-V": "singlet", "in_PBE0-D3(BJ)": {"bond_lengths_Å": {"C–H": [1.08, 1.09], "C–C": [1.32, 1.49]}, "atoms_Å": "C 0.000 0.000 0.000; H 0.525 0.502 0.806; H -0.525 0.626 -0.711; C 0.003 -1.321 -0.107; H -0.538 -1.779 -0.932; C 0.697 -2.253 0.824; H 1.432 -2.864 0.292; H 1.212 -1.713 1.619; H -0.012 -2.948 1.284"}}, {"species": "Al(EtCp)", "spin_in_ωB97M-V": "singlet", "in_PBE0-D3(BJ)": {"ligands": [{"ligand": "EtCp", "count": 1, "distances_Å": {"Al–C": [2.329, 2.33, 2.33, 2.332, 2.348]}, "summed_bond_order": 1.25, "intrinsic_charge_e": -0.29}], "centre's_charge_e": {"intrinsic": 0.29, "Bader": 0.79}, "atoms_Å": "Al 0.000 0.000 0.000; C -3.922 2.681 0.402; H -4.823 2.804 -0.201; H -4.224 2.363 1.402; H -3.440 3.655 0.497; C -2.976 1.664 -0.229; H -3.489 0.706 -0.338; H -2.710 1.990 -1.238; C -1.732 1.476 0.578; C -1.552 0.565 1.644; H -2.280 -0.161 1.977; C -0.261 0.754 2.188; H 0.174 0.193 3.001; C 0.369 1.781 1.457; H 1.372 2.146 1.609; C -0.535 2.221 0.464; H -0.346 2.992 -0.269"}}, {"species": "CH3CH(CH3)CH2CH2CH(CH3)CH3", "spin_in_ωB97M-V": "singlet", "in_PBE0-D3(BJ)": {"bond_lengths_Å": {"C–H": [1.09, 1.1], "C–C": [1.52, 1.53]}, "atoms_Å": "C 0.000 0.000 0.000; H -0.055 -0.863 0.671; H 0.755 -0.214 -0.757; H -0.963 0.086 -0.508; C 0.318 1.265 0.784; H 0.407 2.093 0.069; C -0.813 1.594 1.746; H -0.942 0.790 2.478; H -1.762 1.716 1.219; H -0.613 2.515 2.297; C 1.642 1.159 1.534; H 1.781 2.072 2.126; H 1.565 0.339 2.257; C 2.859 0.962 0.646; H 2.825 -0.025 0.172; H 2.822 1.692 -0.171; C 4.199 1.105 1.363; H 4.222 2.099 1.827; C 5.345 1.024 0.366; H 6.311 1.167 0.857; H 5.364 0.044 -0.120; H 5.248 1.780 -0.415; C 4.374 0.068 2.462; H 4.313 -0.944 2.049; H 3.611 0.158 3.237; H 5.349 0.170 2.944"}}], "relaxed_again_in_plane_waves": {"method": "From the same search, relaxed in rev-vdW-DF2 with the spin held, and with vibrations by finite differences. Its entropy is harmonic, at 1 bar, with softer modes raised to 50 cm⁻¹.", "species": [{"species": "Al(CH3CH(CH2)CH3)2(EtCp)", "in_rev-vdW-DF2": {"spin": "singlet", "entropy_at_298_K_J_per_mol_K": 641, "wavenumbers_cm⁻¹_(imaginary_as_negative)": "16 30 37 45 51 57 64 76 95 129 188 207 216 223 226 236 238 245 262 277 322 326 366 374 397 407 412 425 590 600 602 629 637 661 673 761 770 784 799 800 822 850 867 896 896 904 928 929 936 937 969 988 993 1018 1039 1041 1043 1045 1059 1061 1142 1146 1155 1155 1184 1190 1205 1220 1252 1299 1302 1307 1307 1310 1345 1346 1351 1362 1364 1365 1375 1391 1392 1399 1429 1430 1432 1439 1439 1449 1450 1450 1452 1452 1454 1482 2884 2887 2890 2892 2913 2914 2915 2923 2923 2930 2938 2946 2957 2971 2972 2984 2984 2993 2994 2999 2999 3012 3015 3123 3130 3136 3152"}}]}, "run_times": ["search over shapes, conformers and spins, with the learned potential OrbMol-v2, 7 runs (26 to 43 atoms): 85 to 527 s each on 16 vCPUs (AMD EPYC).", "rev-vdW-DF2 relaxations and vibrations in plane waves, in the DFT code (43 atoms): 4,107 s on 16 vCPUs (AMD EPYC).", "single points in four functionals in plane waves, in the DFT code, 9 runs (26 to 43 atoms): 88 to 449 s each on 16 vCPUs (AMD EPYC).", "PBE0-D3(BJ) relaxations and vibrations, in the DFT code, 5 runs (30 to 43 atoms): 317 to 945 s each on 16 vCPUs (AMD EPYC).", "single points in four functionals, with PBE0's charges and bond orders, in the DFT code, 7 runs (30 to 43 atoms): 126 to 381 s each on 16 vCPUs (AMD EPYC).", "survey of the ways to fall apart, with the learned potential OrbMol-v2 (43 atoms): 142 s on 16 vCPUs (Intel Xeon).", "CCSD(T) in a triple-zeta basis, and MP2 in a quadruple-zeta one, in the DFT code, 4 runs (31 to 43 atoms): 45 to 136 s each on one H200.", "CCSD(T) in a triple-zeta basis, and MP2 in a quadruple-zeta one, in the DFT code, 3 runs (27 to 34 atoms): 60 to 121 s each on one H100.", "search over shapes, conformers and spins, with the learned potential OrbMol-v2, 6 runs (4 to 17 atoms): 16 to 75 s each on 4 vCPUs (AMD EPYC, Intel Xeon).", "PBE0-D3(BJ) relaxations and vibrations, in the DFT code, 4 runs (4 to 13 atoms): 8 to 33 s each on 4 vCPUs (AMD EPYC).", "single points in four functionals, with PBE0's charges and bond orders, in the DFT code, 4 runs (4 to 13 atoms): 8 to 28 s each on 4 vCPUs (AMD EPYC).", "CCSD(T) in a triple-zeta basis, and MP2 in a quadruple-zeta one, in the DFT code, 3 runs (9 to 13 atoms): 7 to 86 s each on 8 vCPUs (AMD EPYC).", "single points in four functionals in plane waves, in the DFT code, 7 runs (4 to 27 atoms): 65 to 261 s each on 8 vCPUs (AMD EPYC).", "PBE0-D3(BJ) relaxations and vibrations, in the DFT code, 4 runs (16 to 27 atoms): 66 to 517 s each on 8 vCPUs (AMD EPYC).", "single points in four functionals, with PBE0's charges and bond orders, in the DFT code, 4 runs (16 to 27 atoms): 60 to 255 s each on 8 vCPUs (AMD EPYC).", "CCSD(T) in a triple-zeta basis, and MP2 in a quadruple-zeta one, in the DFT code, 2 runs (16 to 17 atoms): 204 to 427 s each on 16 vCPUs (AMD EPYC).", "CCSD(T) in a triple-zeta basis, and MP2 in a quadruple-zeta one, in the DFT code (4 atoms): 4 s on 4 vCPUs (AMD EPYC).", "search for a saddle point, with the learned potential OrbMol-v2, 6 runs (43 atoms): 528 to 2,760 s each on 16 vCPUs (AMD EPYC, Intel Xeon).", "PBE0-D3(BJ) saddle search and vibrations, in the DFT code, 2 runs (43 atoms): 293 to 436 s each on 16 vCPUs (AMD EPYC).", "CCSD(T) in a triple-zeta basis, and MP2 in a quadruple-zeta one, in the DFT code (26 atoms): 231 s on 32 vCPUs (AMD EPYC).", "single points in four functionals in plane waves, in the DFT code, in which at least one calculation stopped for want of memory (26 atoms): 64 s on 8 vCPUs (AMD EPYC)."]}